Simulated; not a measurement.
{"formula": "Ba2MnZn2As2O2", "space_group": "I4/mmm", "property": "surface energy and work function", "of": {"face": "(0 0 1)", "terminations": ["half a plane of Ba, with As at 1.64 Å beneath it as cut", "half a plane of Ba, with MnO2 at 1.78 Å beneath it as cut"]}, "method": {"name": "r²SCAN on a slab", "program": "dft", "known_error": "In our r²SCAN tests on four faces of Fe and Ni, work functions were 0.25 to 1.0 eV too low, and Fe's mean surface energy matched measurement; other magnets' are untested."}, "notes": ["Those differ slightly, which adds to the error of any difference between the runs, and can by itself fail a check.", "The slab was started in the crystal's magnetic order, and no other was tried at the face.", "The surface stress is rough: in our test on one face of a metal, it went from 0.8 to 1.9 N/m with the mesh and the thickness.", "The moments are sizes, for each element's outermost atoms, however deep those lie. Each is within a sphere whose radius is about 0.4 of its atom's shortest bond, so a change in that bond at the face changes the value by that alone.", "The cut leaves half of one plane on each side, and a face that ends in a whole plane can have very different values.", "The slab's two sides differ, so its energy and stress are their means, and any pair of numbers is in the order of the terminations.", "The slab is bare and stoichiometric. A learned potential (PET-OMat) chose its cut and starting positions, from which r²SCAN relaxed it, with its middle held. A reconstruction may have been missed, and no other thickness was tried.", "The remaining notes are on the crystal's structure and ground state.", "r²SCAN can give a metal moments that are too large, or that the real one lacks, and can choose the wrong order."], "caution": "Some of these results are doubtful; see the notes after them.", "structure": {"cell": {"a": 4.223, "c": 19.507}, "sites": [["Ba", "4e", 0, 0, 0.4089], ["Mn", "2a", 0, 0, 0], ["Zn", "4d", 0, 0.5, 0.25], ["As", "4e", 0, 0, 0.1751], ["O", "4c", 0, 0.5, 0]], "relaxed_in": "r²SCAN", "starting_structure": "a calculated one from the Materials Project", "slab": {"atoms": 36, "thickness_A": 19.5, "surface_cell": {"a": 5.97, "b": 5.97, "gamma": 90.0}}}, "values": {"mean_surface_energy_J_per_m2": 0.83, "work_function_eV": [1.07, 2.0], "mean_tensile_surface_stress_averaged_over_directions_N_per_m": 0.8, "outer_atoms_move_out_from_slab_middle_A": [{"Ba": -0.42}, {"Ba": -0.27}], "moment_within_spheres_of_topmost_atoms_μB": [{"Mn": 3.98}, {"Mn": 3.97}], "their_moment_within_spheres_in_the_crystal_μB": [{"Mn": 3.99}, {"Mn": 3.99}]}, "ground_state": {"method": "r²SCAN", "program": "dft", "energy_above_hull_meV_per_atom": 6, "magnetic_order": "antiferromagnetic", "kind_of_order_is_decided_in_this_method": false}, "notes_on_the_results": {"notes": ["A work function as low as this is doubtful, and the real one is probably higher.", "The cut breaks 11.2 Ba–As (3.41 Å) and 11.2 Ba–O (2.76 Å) bonds per nm², besides 5.6 Mn–As (3.41 Å) contacts, for the two new faces together.", "The remaining notes are on the crystal's structure and ground state.", "The magnetic order is undecided, since the lowest states are too close to rank with confidence."]}, "run_times": {"this_property": ["The learned potential PET-OMat, first guess at the structure, which DFT may not use (18 atoms): 9 s on 4 vCPUs (AMD EPYC).", "The learned potential PET-OMat, screening and relaxations of candidate slabs, 4 runs: from 31 s (at most 96 atoms, 1 face) to 4.6 min (at most 96 atoms, 12 faces) on 16 vCPUs, summing to 7.1 min.", "r²SCAN relaxation in a fixed cell, 4 runs (54 atoms, 18 k-points, spin-polarised, cell with vacuum): from 3.3 min to 7.2 min (both of those: 5 steps) on 16 vCPUs (AMD EPYC), summing to 21 min.", "r²SCAN single point, 7 runs (spin-polarised): from 53 s (18 atoms, 624 k-points) to 6.2 min (54 atoms, 39 k-points, cell with vacuum) on 16 vCPUs (AMD EPYC), summing to 24 min.", "r²SCAN relaxation in a fixed cell (36 atoms, 49 k-points, spin-polarised, cell with vacuum, 5 steps): 11 min on 16 vCPUs (AMD EPYC).", "r²SCAN single point (36 atoms, 100 k-points, spin-polarised, cell with vacuum): 10 min on 16 vCPUs (AMD EPYC).", "Together these used 20 vCPU-hours.", "These runs were for 5 cuts of its faces together."]}}